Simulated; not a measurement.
{"formula": "Rb3YF6", "space_group": "I4/mmm", "property": "spin–orbit splittings at the band edges", "method": {"name": "r²SCAN with spin–orbit coupling", "program": "dft", "known_error": "In our tests on 11 semiconductors with no atom heavier than tellurium, r²SCAN's split-off energies were typically 5% under the measured ones (in Carrier and Wei, arXiv:cond-mat/0403409), while its gaps are usually too narrow, and its spin splittings have had only one test against measurement (Sakano et al., arXiv:1205.3005)."}, "notes": ["The bands, and so the gap, were made self-consistent with spin–orbit coupling, with no atom moved.", "The crystal has an inversion, which with time reversal keeps every level twofold, so no band's spins are split.", "Coordinates of k are in the reciprocal axes of the conventional cell.", "The remaining notes are on the crystal's structure and ground state.", "A real form can lie above another if it is made at high pressure or temperature. DFT can also misrank two forms, as r²SCAN puts rutile above anatase, and hcp Co above bcc.", "The gap of a halide in r²SCAN is typically 25 to 35% too narrow, by our tests."], "values": {"r²SCAN_gap_without_the_coupling_eV": 5.76, "r²SCAN_gap_with_the_coupling_eV": 5.73, "valence_top_at": "zone-boundary point k = (0, 0, 1)", "conduction_bottom_at": "Γ", "valence_spin_splitting_meV": 0, "valence_spin_splitting_coefficient_α_eV_Å": 0, "conduction_spin_splitting_meV": 0, "conduction_spin_splitting_coefficient_α_eV_Å": 0}, "structure": {"cell": {"a": 6.993, "c": 9.604}, "sites": [["Rb", "2a", 0, 0, 0], ["Rb", "4d", 0, 0.5, 0.25], ["Y", "2b", 0, 0, 0.5], ["F", "4e", 0, 0, 0.2707], ["F", "8j", 0.1927, 0.5, 0]], "relaxed_in": "r²SCAN", "starting_structure": "a calculated one from the Materials Project"}, "ground_state": {"method": "r²SCAN", "program": "dft", "energy_above_hull_meV_per_atom": 113, "magnetic_order": "none"}, "notes_on_the_results": {"notes": ["Without the coupling, neither edge is a threefold level that lies clear of the other bands, so no split-off energy is given.", "The remaining notes are on the crystal's structure and ground state.", "Another structure of this formula, one built by analogy with a form of K₃YF₆, in space group P2_1/c, lies 103 meV per atom below the crystal."]}, "run_times": {"this_property": ["r²SCAN+SOC single point with band energies (10 atoms, 75 k-points, with a search for the band edges over many further k-points): 9 s on 16 vCPUs (AMD EPYC)."]}}